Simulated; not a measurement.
{"formula": "YScAg2", "space_group": "P4/mmm", "property": "electric field gradients and quadrupole couplings", "method": {"name": "r²SCAN", "program": "dft", "known_error": "In our tests on 74 crystals, 83 quadrupole couplings of various elements lay typically 10% from the measured ones, and within 25% four times in five, though small ones can be far off."}, "notes": ["The gradients are for atoms at rest. Vzz is the tensor's principal value of largest size. A coupling is the size of eQVzz/h, for the isotope's tabulated quadrupole moment Q (Stone, IAEA, INDC(NDS)-0833, 2021)."], "caution": "Some of these results are doubtful; see the notes after them.", "structure": {"cell": {"a": 4.975, "c": 3.541}, "sites": [["Y", "1a", 0, 0, 0], ["Sc", "1c", 0.5, 0.5, 0], ["Ag", "2e", 0, 0.5, 0.5]], "relaxed_in": "r²SCAN", "starting_structure": "a calculated one from the Alexandria database"}, "values": {"sites": {"Y": {"Vzz_1e21_V_per_m2": 1.66, "asymmetry": 0.0}, "Sc": {"Vzz_1e21_V_per_m2": -0.41, "asymmetry": 0.0, "Vzz_axis": "along c", "isotope": "45Sc", "quadrupole_coupling_size_MHz": 2.17, "highest_NQR_line_MHz": 0.466}, "Ag": {"Vzz_1e21_V_per_m2": 3.52, "asymmetry": 0.94}}}, "ground_state": {"method": "r²SCAN", "program": "dft", "energy_above_hull_meV_per_atom": 25, "magnetic_order": "none"}, "notes_on_the_results": {"notes": ["At Y and Ag, a coarser mesh of k-points may change the gradient by up to a quarter, or by 0.04 × 10²¹ V/m² where it is small.", "Where the asymmetry is near 1, Vzz's sign and axis say little.", "The remaining notes are on the crystal's structure and ground state.", "Another structure of this formula, one from Alexandria in space group P4/mmm too but with its atoms arranged differently, lies 17 meV per atom below the crystal."]}, "run_times": {"this_property": ["r²SCAN single point with electric field gradients (4 atoms, 11,552 k-points): 21 s on 16 vCPUs (Intel Xeon).", "r²SCAN single point with electric field gradients (4 atoms, 4,536 k-points): 33 s on 4 vCPUs (Intel Xeon).", "Together these used 7.8 vCPU-minutes."]}}